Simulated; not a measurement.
{"formula": "SrAlSiH", "space_group": "P3m1", "property": "surface energy and band edges", "of": {"face": "(1 0 -1 1)", "terminations": ["H, with Al at 1.03 Å beneath it as cut", "Si, with Sr at 0.65 Å beneath it as cut"]}, "method": {"name": "r²SCAN on a slab, with HSE06 for the band edges that are marked so", "program": "dft", "known_error": "We haven't tested such a face's values against measurement."}, "notes": ["The surface stress is rough: in our test on one face of a metal, it went from 0.8 to 1.9 N/m with the mesh and the thickness.", "The cut breaks 7.7 Sr–H (2.50 Å), 7.7 Sr–Si (3.30 Å) and 3.8 Al–Si (2.48 Å) bonds per nm², besides 7.7 Sr–Al (3.34 Å) contacts, for the two new faces together.", "The slab's two sides differ, so its energy and stress are their means, and any pair of numbers is in the order of the terminations.", "The slab is bare and stoichiometric. A learned potential (PET-OMat) chose its cut and starting positions, from which r²SCAN relaxed it, with its middle held. A reconstruction may have been missed."], "caution": "Some of these results are doubtful; see the notes after them.", "values": {"mean_surface_energy_J_per_m2": 1.23, "ionisation_energy_eV": null, "electron_affinity_eV": null, "mean_tensile_surface_stress_averaged_over_directions_N_per_m": 0.4, "outer_atoms_move_out_from_slab_middle_A": [{"H": 0.02}, {"Si": -0.17}]}, "structure": {"cell": {"a": 4.217, "c": 4.973}, "sites": [["Sr", "1a", 0, 0, 0], ["Al", "1b", "1/3", "2/3", 0.459], ["Si", "1c", "2/3", "1/3", 0.5534], ["H", "1b", "1/3", "2/3", 0.1099]], "relaxed_in": "r²SCAN", "starting_structure": "a calculated one from the Materials Project", "slab": {"atoms": 28, "thickness_A": 20.6, "surface_cell": {"a": 4.22, "b": 6.52, "gamma": 71.1}}}, "ground_state": {"method": "r²SCAN", "program": "dft", "energy_above_hull_meV_per_atom": 0, "magnetic_order": "none"}, "notes_on_the_results": {"notes": ["Once relaxed, the slab seems to have an electric field inside, which tilts its levels from one face to the other. So its levels are unreliable, and aren't given as values.", "The slab has no gap, because its faces have states of their own or charge passes between them. Moments or a larger reconstruction could open a gap and lower the energy.", "The remaining notes are on the crystal's structure and ground state.", "At its size, the gap in r²SCAN is typically 20 to 40% too narrow, by our tests, and can be under half the real one."]}, "run_times": {"this_property": ["The learned potential PET-OMat, first guess at the structure, which DFT may not use (4 atoms): 10 s on 4 vCPUs (Intel Xeon).", "The learned potential PET-OMat, screening and relaxations of candidate slabs, 5 runs (at most 128 atoms): from 22 s (1 face) to 2.4 min (14 faces) on 16 vCPUs (AMD EPYC), summing to 4.5 min.", "r²SCAN single point, 17 runs: from 5 s (4 atoms, 384 k-points) to 2.1 min (4 atoms, 3,887 k-points) on 4 vCPUs, summing to 12 min.", "r²SCAN single point, 15 runs: from 14 s (24 atoms, 42 k-points, cell with vacuum) to 4.2 min (56 atoms, 65 k-points, cell with vacuum) on 16 vCPUs, summing to 16 min.", "r²SCAN relaxation in a fixed cell, 7 runs (cell with vacuum): from 17 s (16 atoms, 30 k-points, 4 steps) to 81 s (28 atoms, 81 k-points, 5 steps) on 16 vCPUs, summing to 4.5 min.", "r²SCAN single point with band energies, 2 runs (cell with vacuum): 53 s (24 atoms, 42 k-points, bands at 33 k-points) and 1.7 min (40 atoms, 24 k-points, bands at 29 k-points) on 16 vCPUs (Intel Xeon).", "r²SCAN single point with band energies, 2 runs (4 atoms, bands at 1 k-point): 7 s (288 k-points) and 10 s (243 k-points) on 4 vCPUs (Intel Xeon).", "HSE06 single point with band energies (4 atoms, 243 k-points, bands at 2 k-points): 10 s on 16 vCPUs (AMD EPYC).", "HSE06 single point, 3 runs (cell with vacuum): from 42 s (16 atoms, 16 k-points) to 53 s (20 atoms, 25 k-points) on 16 vCPUs (Intel Xeon), summing to 2.3 min.", "Together these used 8.8 vCPU-hours.", "These runs were for 7 cuts of its faces together."]}}